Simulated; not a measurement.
{"property": "capture of carriers at a defect's level", "host": "monoclinic HfO₂", "formula": "HfO2", "space_group": "P2_1/c", "defect": "Lu on a site of Hf next to Y on a site of Hf", "symbol": "Lu_Hf–Y_Hf", "level": "(+2/+1)", "method": "Every value is calculated by DFT, and not measured, in our plane-wave PAW DFT code. Each is under its method's name: the screened hybrid HSE06; DD-r²SCAN, which is r²SCAN with a share of 1/ε∞ = 0.22 of unscreened exact exchange; the middle-range hybrid HISS; or plain r²SCAN, whose gap is too narrow. The cell has 144 sites, on r²SCAN's lattice, with one mean-value k-point and smooth cutoffs centred on 510 eV (HSE06 and HISS) and 540 eV (DD-r²SCAN and r²SCAN). Each charge's start came from a search of many sites, shapes and spins in r²SCAN and HSE06, on an earlier build. HSE06 relaxed those starts. To find two states that a downhill path joins, one charge's structure is then given the other charge and relaxed. Each method relaxed both states at those spins, and followed each along the line through the minima, with closed shells kept unpolarised. Lower electronic states were searched for at both minima's structures, and not at the other points. The points take a looser SCF tolerance than the default, which moved a test's energy by under 0.2 meV. Where the carrier leaves its orbital on the defect, the difference of the two curves is extended as a straight line. Levels have Kumagai and Oba's correction (Phys. Rev. B 89, 195205), and count from that method's own band edges. The ions beyond the cell are added, as a second vibration that a point charge displaces, to the relaxation energies, Huang–Rhys factors, light, barriers and cross-sections. Cross-sections follow Alkauskas, Yan and Van de Walle (Phys. Rev. B 90, 075202), on each method's anharmonic curves. All take HSE06's electron–phonon coupling with the bands within 26 meV of the edge, uncorrected for the cell's charge, and a point charge's Sommerfeld factor at HSE06's harmonic mean mass. That analysis is by our own code. There is no spin–orbit coupling, dispersion term, vibrational entropy or narrowing of the gap by vibrations.", "lab_check": {"result": "This kind missed most of the marks that were set before it was compared with measurements. Only its levels passed. The figures are HSE06's, mostly for Si, Ge and GaN, and no gate oxide or silicon nitride was checked.", "levels": "Passed in HSE06 and DD-r²SCAN, and missed in the other two. 55 of 57 were found, and missed by 0.13 eV on average (10% of the gap), and by up to 0.67. DD-r²SCAN's missed by 0.13, HISS's by 0.18 and r²SCAN's by 0.28. Differences within a host missed by 0.14 eV, which is 90% of their mean size, though those over 0.2 eV had the right sign in 93% of pairs. The only three in oxides (Ga₂O₃ and ZnO) were all about 0.4 eV too shallow (34 to 71% of their depth). HSE06's gaps of GaN and AlN are 8% too narrow, and the other hybrids' 5 to 16% too wide. Oxides' gaps may be further off.", "relaxation_energies": "Missed. 20 were too large by 0.17 eV on average (53% of the measured mean), as an offset and not a factor, and the other hybrids' were larger still. In GaN about 0.07 eV of that comes from how the measured ones are defined. Changes within a host were good to 28%, and those over 0.1 eV had the right sign in 96% of pairs. Ten phonon energies were 37% too low, largely as they leave out the ions beyond the cell.", "light": "Missed. All 16 energies were too low, by 0.45 eV on average (17%; DD-r²SCAN's missed by 12% and HISS's by 11%) and by up to 1.3 in ZnO, though changes over 0.2 eV within a host all had the right sign. Ten widths in GaN were within 11% on average, but their order was unreliable.", "cross_sections": "Missed badly. 30 of 44 got a value. The 16 that release under three times their relaxation energy were off by a median factor of 10, and by up to 10⁵. The other 14 were off by a median factor of about 6,000, and by up to 10¹⁰ or more, nearly all too low, as were all 7 at attractive centres.", "barriers": "Missed. The cross-sections' own had a value for only 11, which missed by 0.02 eV on average, or as much as their size. Of the 16 classical barriers on the curves, 8 were under 0.1 eV, and the rest were 0.12 to 2.3 eV. So a high barrier or a small cross-section here doesn't show that the real capture is slow."}, "known_error": "A random sample, of 69 levels of 25 defects, was repeated in HSE06 in a cell about twice as large, at one k-point. In gaps over 2 eV the levels moved by 0.3% of the gap on average, the relaxation energies by 1.5% of their mean and the barriers by 5% of theirs. In narrower gaps those were 1.3%, 7% and 27%, the last mostly in a few cases. Cross-sections typically moved under twofold, but at worst by over 10⁵ (in Ge). By the later, fuller set of those repeats, about one in nine distances between the minima, and one in seven Huang–Rhys factors, moved by 10% or more. Searching 26 crossings in all coordinates changed their barriers by about 20% of their mean, and lowered 5 by over 0.1 eV. In a small cell, VASP's HSE06 repeated 172 sums of the two relaxation energies to 0.3% of their mean in the wider gaps, and to 0.5% in the narrower. In one more it ended in another electronic state, and was 55% higher. A barrier that rests on an extended curve is rough. Searching 61 defects again, with three times the random moves, found a lower state at 7 of their 183 stable charges (4%).", "definitions": "Q is the mass-weighted distance along the straight line from the higher charge's minimum (x = 0) to the lower's (x = 1). A charge's relaxation energy is its energy at the other's structure above its own minimum. Its phonon energy is from the cell's curvature along Q about that minimum, and its Huang–Rhys factor counts the phonons in its relaxation. A barrier on the curves is the least classical energy at which the two states meet, with the carrier at its band's edge. Tunnelling or a crossing off the line can make a real activation energy far lower, and a repulsive centre's field adds to it. Marcus's is (released − λ)²/4λ, for the mean relaxation energy λ, where the two are within twofold. A capture is inverted if it releases more than the final charge's relaxation energy. Light's energies are vertical ones, between the level and that band's edge. They're given where they lie in the gap and both charges keep the carrier on the defect, and don't show that it glows. A width is at half height, for a Gaussian. It takes one vibration along the line for all those in the cell, and so is narrower than they would give wherever soft and stiff ones both take part. A cross-section is for direct capture by many phonons alone, into one final structure, and is the coefficient over √(3kT/m), with the density-of-states mass. It leaves out capture through excited or hydrogen-like states, other vibrations, Auger capture and light, so a real one can be far larger. The carrier is taken to be in its band, though many oxides trap holes by themselves. A host's atom between the sites, with an empty site beside it, has sometimes just swung aside by about 1 Å, with its bonds whole. A small v is a vacancy.", "notes_with_values_in_HSE06_unless_they_name_another_method": ["In this host HSE06 traps a hole with no defect, about 0.11 eV from its band's edge. So a defect binds one only by as much as its level is deeper than that.", "Some of these results are doubtful; see the notes after them."], "band_gap_eV": {"HSE06": 5.72, "DD-r²SCAN": 6.58, "HISS": 6.58, "r²SCAN": 4.59}, "level_above_valence_band_eV": {"HSE06": 0.24, "DD-r²SCAN": 0.73, "HISS": 0.76}, "distance_between_the_minima_u½Å": {"HSE06": 3.3, "DD-r²SCAN": 3.49, "HISS": 3.63}, "longest_move_of_an_atom_Å": {"HSE06": 0.14, "DD-r²SCAN": 0.15, "HISS": 0.16}, "part_of_each_relaxation_energy_from_ions_beyond_the_cell_eV": 0.28, "states": [{"charge": 2, "net_spin_μB": 2, "structure_in_HSE06": "One Lu lies on a 7-fold site of Hf, with 7 O at 2.17 to 2.30 Å. One Y lies on a 7-fold site of Hf, with 7 O at 2.16 to 2.30 Å. Those two atoms are 3.94 Å apart. Of the host's other atoms, these have drawn together: O–O from 2.79 to 1.44 Å. Of the host's other atoms, these have drawn apart: Hf–O from 2.14 to 3.09 Å.", "relaxation_is_a_rough_one_from_an_extended_curve_in": "HSE06, DD-r²SCAN and HISS", "relaxation_energy_eV": {"HSE06": 1.01, "DD-r²SCAN": 1.08, "HISS": 1.35}, "phonon_energy_meV": {"HSE06": 25, "DD-r²SCAN": 26, "HISS": 27}, "Huang_Rhys_factor": {"HSE06": 33.0, "DD-r²SCAN": 34.0, "HISS": 43.0}}, {"charge": 1, "net_spin_μB": 1, "structure_in_HSE06": "One Lu lies on a 7-fold site of Hf, with 7 O at 2.13 to 2.31 Å. One Y lies on a 7-fold site of Hf, with 7 O at 2.16 to 2.31 Å. Those two atoms are 3.96 Å apart. Of the host's other atoms, these have drawn together: O–O from 2.79 to 1.44 Å. Of the host's other atoms, these have drawn apart: Hf–O from 2.14 to 3.09 Å.", "relaxation_energy_eV": {"HSE06": 1.27, "DD-r²SCAN": 1.38, "HISS": 1.48}, "phonon_energy_meV": {"HSE06": 28, "DD-r²SCAN": 28, "HISS": 29}, "Huang_Rhys_factor": {"HSE06": 38.0, "DD-r²SCAN": 42.0, "HISS": 45.0}}], "electron_capture": {"reaction": "Lu_Hf–Y_Hf(+2) + e⁻ → Lu_Hf–Y_Hf(+1)", "centre": "attractive", "energy_released_eV": {"HSE06": 5.48, "DD-r²SCAN": 5.85, "HISS": 5.81}, "barrier_rests_on_an_extended_curve_in": "HSE06, DD-r²SCAN and HISS", "barrier_on_the_curves_eV": {"HSE06": "over 2.5", "DD-r²SCAN": "over 2.5", "HISS": "over 2.5"}, "Marcus's_barrier_eV": {"HSE06": "over 2.5", "DD-r²SCAN": "over 2.5", "HISS": "over 2.5"}, "emitted_light_eV": {"HSE06": 4.21, "DD-r²SCAN": 4.47, "HISS": 4.33}, "its_width_at_0_K_eV": {"HSE06": 0.54, "DD-r²SCAN": 0.55, "HISS": 0.56}, "doubts_on_the_cross_section": "In HSE06 the capture releases over three times its relaxation energy, where one vibration gives far too little, and other routes usually take over. An attractive centre often captures much faster through its hydrogen-like states.", "direct_multiphonon_cross_section_at_300_K_cm²": {"HSE06": "under 1e-24", "DD-r²SCAN": "under 1e-24", "HISS": "under 1e-24"}, "in_HSE06": {"coupling_eV_per_u½Å": 0.014, "coupling_taken_at": "Lu_Hf–Y_Hf(+2)", "Sommerfeld_factor_at_300_K": 21.0}}, "hole_capture": {"reaction": "Lu_Hf–Y_Hf(+1) + h⁺ → Lu_Hf–Y_Hf(+2)", "centre": "repulsive", "energy_released_eV": {"HSE06": 0.24, "DD-r²SCAN": 0.73, "HISS": 0.76}, "barrier_rests_on_an_extended_curve_in": "HSE06, DD-r²SCAN and HISS", "barrier_on_the_curves_eV": {"DD-r²SCAN": 0.04, "HISS": 0.07}, "Marcus's_barrier_eV": {"HSE06": 0.18, "DD-r²SCAN": 0.05, "HISS": 0.07}, "absorbed_light_that_frees_the_carrier_eV": {"HSE06": 1.51, "DD-r²SCAN": 2.11, "HISS": 2.25}, "direct_multiphonon_cross_section_at_300_K_cm²": {"HSE06": 5.4e-19, "DD-r²SCAN": 8.1e-17, "HISS": 2e-17}, "its_range_among_the_hybrids_in_decades": 2.2, "in_HSE06": {"coupling_eV_per_u½Å": 0.067, "coupling_taken_at": "Lu_Hf–Y_Hf(+2)", "Sommerfeld_factor_at_300_K": 0.0014, "coefficient_at_300_K_cm³_per_s": 3.6e-12, "cross_section_cm²": {"150 K": 3.3e-21, "450 K": 5.6e-18}, "its_activation_energy_near_300_K_eV": 0.17}}, "agreement_between_methods": {"the_level_lies": {"in the gap's lower half": "HSE06, DD-r²SCAN and HISS"}, "the_lower_barrier_on_the_curves_is": {"the hole's": "HSE06, DD-r²SCAN and HISS"}, "the_electron's_capture_is": {"inverted": "HSE06, DD-r²SCAN and HISS"}, "the_hole's_capture_is": {"not inverted": "HSE06, DD-r²SCAN and HISS"}, "range_of_λ_among_the_hybrids_as_percent_of_its_mean": 22}, "atoms_in_HSE06": {"orbital_that_takes_the_carrier": "By Löwdin's projections at x = 0.5 and one k-point, which can make like atoms differ, it has 55% on O14 (mostly p), 7% on O16 (mostly p), 6% on O13 (mostly p), 5% on O15 (mostly p) and 5% on O18 (mostly p), and 10% on the half of the atoms that is furthest from the defect.", "bonds_and_near_distances_that_change_most_Å_from_+2_to_+1": ["Hf2–O14 2.206 → 2.056", "Hf2–O17 2.162 → 2.301", "Hf1–O14 2.293 → 2.165", "Hf3–O14 2.114 → 2.009", "Hf3–O20 2.088 → 2.172", "Hf3–O19 2.153 → 2.233"], "columns": "atom | place at x = 0, in Å from the defect's middle | move to x = 1, in Å | moments at x = 0 and 1, in μB | Bader charges likewise", "nearest_atoms": ["Lu1 | -0.25 1.47 1.28 | 0.01 0.01 0.01 | 0.01 0.01 | 2.24 2.23", "Y1 | 0.25 -1.47 -1.28 | 0.00 -0.01 0.00 | 0.00 0.00 | 2.26 2.26", "O1 | 1.59 -2.99 -2.04 | 0.00 0.00 -0.01 | 0.00 0.00 | -1.37 -1.38", "O2 | -1.03 0.04 -0.16 | 0.09 0.01 0.04 | 0.02 0.00 | -1.39 -1.40", "O3 | -1.73 2.69 2.34 | 0.00 0.01 0.01 | 0.00 0.00 | -1.41 -1.41", "O4 | 0.71 2.15 3.17 | 0.01 0.00 0.01 | 0.01 0.01 | -1.37 -1.37", "O5 | -1.24 -0.07 2.54 | 0.00 0.01 0.01 | 0.00 0.00 | -1.41 -1.41", "O6 | -0.37 0.07 -2.77 | -0.02 -0.01 0.01 | 0.00 0.00 | -1.41 -1.41", "O7 | -1.33 -2.67 -0.23 | 0.02 -0.02 -0.01 | 0.00 0.00 | -1.41 -1.41", "O8 | -1.20 2.67 -0.37 | -0.03 -0.02 0.01 | 0.00 0.00 | -1.40 -1.41", "O9 | 1.14 3.12 0.62 | -0.01 0.00 -0.01 | 0.74 0.73 | -0.86 -0.86", "O10 | 1.85 0.02 -0.64 | 0.01 -0.01 0.00 | 0.01 0.01 | -0.76 -0.76", "O11 | 1.09 -2.08 0.75 | 0.01 -0.01 -0.01 | 0.00 0.00 | -1.37 -1.37", "O12 | 1.79 0.61 0.67 | 0.01 0.00 -0.01 | 0.05 0.05 | -0.71 -0.71", "Hf1 | -2.37 -1.13 0.95 | -0.01 0.05 -0.06 | 0.00 0.00 | 2.77 2.77", "Hf2 | -1.84 1.21 -1.76 | -0.08 -0.10 0.05 | 0.00 0.00 | 2.77 2.77", "O13 | -3.51 0.44 1.58 | 0.00 0.01 0.04 | 0.04 0.00 | -1.34 -1.36", "O14 | -3.24 -0.33 -1.01 | 0.10 -0.08 -0.01 | 0.75 0.00 | -0.85 -1.35", "O15 | -2.69 0.39 -3.55 | 0.01 0.03 -0.05 | 0.03 0.00 | -1.34 -1.35", "O16 | -3.58 -2.91 -2.03 | -0.03 -0.09 0.01 | 0.05 0.00 | -1.34 -1.36", "O17 | -0.78 2.68 -2.94 | 0.00 0.00 0.00 | 0.00 0.00 | -1.40 -1.40", "O18 | -3.62 2.18 -1.97 | -0.01 0.03 -0.03 | 0.03 0.00 | -1.34 -1.36", "Hf3 | -4.93 -1.55 -1.31 | 0.13 0.06 0.01 | 0.01 0.00 | 2.76 2.77", "O19 | -5.94 -2.55 -2.93 | 0.02 0.02 0.00 | 0.00 0.00 | -1.40 -1.41", "O20 | -6.41 -2.65 -0.31 | 0.03 0.02 0.00 | 0.00 0.00 | -1.40 -1.41"]}, "curves_in_HSE06": {"columns": "x | Q in u½Å | the cell's energy in eV above its own minimum, of Lu_Hf–Y_Hf(+2) | of Lu_Hf–Y_Hf(+1). Brackets mark a point that the curve leaves out, as one charge's electrons are changing their state there or before it, and a dash one that wasn't obtained.", "points": ["-1.72 | -5.67 | 2.605 | –", "-1.27 | -4.19 | 1.404 | –", "-0.84 | -2.78 | 0.607 | –", "-0.44 | -1.44 | 0.158 | (1.260)", "0.00 | 0.00 | 0.000 | 0.986", "0.25 | 0.83 | 0.048 | 0.563", "0.50 | 1.65 | 0.175 | 0.254", "0.75 | 2.48 | (0.327) | 0.064", "1.00 | 3.30 | (0.405) | 0.000", "1.37 | 4.52 | (0.558) | 0.147", "1.74 | 5.76 | (0.998) | 0.610", "2.12 | 6.99 | (1.771) | 1.411", "2.50 | 8.25 | – | 2.612"]}, "host_crystal": {"primitive_cell_Å": ["5.1136 0.0000 -0.0068", "0.0000 5.1816 0.0000", "-0.8647 0.0000 5.2237"], "supercell_matrix": [[-1, 2, -1], [1, 2, 1], [2, -1, -1]], "nearest_image_Å": 12.4, "means_over_directions_in_r²SCAN": {"optical_permittivity": 4.55, "static_permittivity": 17.6, "mean_longitudinal_optical_phonon_meV": 83}, "masses_of_one_band_and_valley_in_HSE06": {"electron": {"density_of_states": 1.6, "harmonic_mean": 1.3}, "hole": {"density_of_states": 3.1, "harmonic_mean": 2.7}}}, "notes_on_the_results": {"notes_with_values_in_HSE06_unless_they_name_another_method": ["This Lu_Hf–Y_Hf(+1) lies 0.12 eV above the lowest that was found at that charge, and so is metastable. The level between the two charges' lowest states is at 0.12 eV from the valence band's edge.", "The search for starts, in HSE06 or r²SCAN, met a state a little under its own lowest Lu_Hf–Y_Hf(+1), at this charge or another, in which the host had rearranged further or another defect had formed. That state wasn't taken as a start.", "In r²SCAN a carrier spread over the cell on relaxing, so there are no values.", "With no defect, this host traps two holes in HSE06 as an O–O bond, and this level is little deeper than that, if at all. "]}, "run_times": ["HSE06 relaxation and search for lower electronic states in our DFT code, 3 runs (144 atoms): 40 to 49 s each on one H100.", "HSE06 in our DFT code: both charges' relaxations, the points of both curves, and the searches for lower electronic states (144 atoms): 317 s on one H100.", "HSE06 relaxation of the perfect supercell, and band edges in the primitive cell, in our DFT code (144 atoms): 19 s on one H200.", "HSE06 electron–phonon couplings with the band edges in our DFT code (144 atoms): 136 s on one H100.", "DD-r²SCAN in our DFT code: both charges' relaxations, the points of both curves, and the searches for lower electronic states (144 atoms): 395 s on one H100.", "DD-r²SCAN relaxation of the perfect supercell, and band edges in the primitive cell, in our DFT code (144 atoms): 17 s on one H200.", "HISS in our DFT code: both charges' relaxations, the points of both curves, and the searches for lower electronic states (144 atoms): 441 s on one H100.", "HISS relaxation of the perfect supercell, and band edges in the primitive cell, in our DFT code (144 atoms): 49 s on one H200.", "r²SCAN in our DFT code: both charges' relaxations, the points of both curves, and the searches for lower electronic states (144 atoms): 2,366 s on 32 vCPUs (AMD EPYC 9755).", "r²SCAN relaxation of the perfect supercell, and band edges in the primitive cell, in our DFT code (144 atoms): 20 s on 32 vCPUs (AMD EPYC)."]}